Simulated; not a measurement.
{"reaction": "NbO(NEt2)3 → NbO(NEt2)2 + NEt2", "what": "Loss of NEt2 from tris(diethylamido)oxoniobium as a radical, in the gas", "ligands": {"NEt2": "diethylamido"}, "about": "Each species is calculated as one uncharged molecule in vacuum, in its lowest form found, whatever its form in a real solid, liquid or vapour. Molecules are chosen to fill series, and some have never been made.", "series": ["Loss of NEt2 from MO(NEt2)3 as a radical, in the gas", "Loss of X from Nb(O)X3 as a radical, in the gas"], "method": {"program": "The DFT code, in Gaussian basis sets, with all electrons and scalar relativity (X2C).", "structures": "Shapes, conformers and spins were searched with the learned potential OrbMol-v2. The lowest few of each spin were then relaxed in PBE0-D3(BJ), which also gave the harmonic vibrations. That used x2c-TZVPPall on C and H, and the energies' basis on other atoms.", "energies": "Single points on those structures, each with a search for lower electronic states, in x2c-TZVPPall (quadruple zeta from K on) with added diffuse functions, and with no counterpoise correction. Open shells are unrestricted, and so is a singlet where that lowers it. Each species has the spin that is lowest in ωB97M-V, which is the main method. ωB97M(2) is a double hybrid. Its second-order term can fail badly for a partly filled d shell, above all in the first row.", "thermal_terms": "An ideal gas at 1 bar, of rigid rotors with PBE0-D3(BJ)'s unscaled harmonic vibrations. The entropy of modes under about 100 cm⁻¹ is damped by Grimme's formula. Only one conformer counts, so entropies and free energies of floppy molecules are rough. All the methods share these terms, and the spin–orbit shift.", "charges_and_bond_orders": "Intrinsic charges and spin populations come from the DFT code's own form of intrinsic atomic orbitals, and bond orders are Wiberg–Mayer indices in similar orbitals.", "spin_orbit_coupling": "Its shift is that of self-consistent two-component PBE0, in a triple-zeta basis with spin–orbit core potentials on heavy atoms. A light degenerate radical has its first-order lowering instead, and a free F, Cl or Br atom has its hydride's shift plus that lowering (an atom's from the DFT code's built-in PBE atom)."}, "check_against_measurements": "This reaction counts as unchecked, as the check had too few cases like it. On 30 measured transition metals' bond enthalpies (nearly all to F, Cl or methyl, and none of them to Zr or Hf), ωB97M-V is off by a mean of 18 kJ/mol (4.8%), and passes the marks that were set beforehand.", "check_of_the_search": "Of 139 random reactions that were searched again, with 2.5 times the effort and other random starts, 0 of 263 species and 2 of 32 saddles came out over 4 kJ/mol lower. The largest fall in a barrier was 41 kJ/mol (13%). The reaction enthalpies moved by a mean of 0.1 kJ/mol (0.04%). That leaves out 1 whose repeat hadn't ended.", "products_less_reactants": {"enthalpy_at_298_K_kJ_per_mol": {"ωB97M-V": 346.7, "PBE0-D3(BJ)": 338.8, "r²SCAN-D4": 326.4, "ωB97M(2)": 355.9}, "agreement": "The 4 values agree on its sign. They span 30 kJ/mol, or 9% of ωB97M-V's.", "its_parts_kJ_per_mol": {"ωB97M-V electronic energy": 358.0, "spin–orbit shift": -0.1, "PBE0-D3(BJ) zero-point energy": -12.4, "heating to 298 K": 1.1}, "PBE0-D3(BJ)_entropy_at_298_K_J_per_mol_K": 204, "ωB97M-V_Gibbs_energy_at_1_bar_kJ_per_mol": {"298 K": 286, "500 K": 243, "700 K": 201}, "D3(BJ)_dispersion's_part_of_PBE0's_value_kJ_per_mol": 34.5}, "the_broken_bond_in_PBE0-D3(BJ)": {"ligand": "NEt2", "distances_Å": {"Nb–N": 2.001}, "bond_order": 0.93, "relaxed_force_constant_N_per_m": 302, "ligand's_intrinsic_charge_e": -0.3, "ligand's_Bader_charge_e": -0.51, "electronic_energy_to_part_the_unrelaxed_fragments_kJ_per_mol": 389, "their_relaxation_afterwards_kJ_per_mol": {"the rest": -28, "the ligand": -11}}, "ceilings_on_the_rate": {"method": "A rough ceiling, as no path was searched: the equilibrium constant, times the rate at which the two products would rejoin if every collision of hard spheres 5 Å across did so, and at most kT/h. A barrier to rejoining, a change of spin or the need to line up makes the real rate lower, perhaps by powers of ten. It's the forward rate alone, in the high-pressure limit, so a small molecule at a reactor's pressure can be far slower, and a surface far faster. The rates aren't checked against measurements, and an error of 10 kJ/mol changes one 8-fold at 300 °C. The methods share their entropies, whose error can be tenfold too, and isn't in the spread.", "200 °C": {"log10_of_the_rate_per_s": {"ωB97M-V": -17.8, "PBE0-D3(BJ)": -16.9, "r²SCAN-D4": -15.5, "ωB97M(2)": -18.8}, "spread_across_methods_in_powers_of_ten": 3.3, "in_ωB97M-V": {"set_by": "the products' parting", "ΔH_kJ_per_mol": 345, "log10_of_the_prefactor_of_exp(−ΔH/RT)_per_s": 20.3}}, "300 °C": {"log10_of_the_rate_per_s": {"ωB97M-V": -11.1, "PBE0-D3(BJ)": -10.4, "r²SCAN-D4": -9.2, "ωB97M(2)": -11.9}, "spread_across_methods_in_powers_of_ten": 2.7, "in_ωB97M-V": {"set_by": "the products' parting", "ΔH_kJ_per_mol": 344, "log10_of_the_prefactor_of_exp(−ΔH/RT)_per_s": 20.3}}, "400 °C": {"log10_of_the_rate_per_s": {"ωB97M-V": -6.4, "PBE0-D3(BJ)": -5.8, "r²SCAN-D4": -4.8, "ωB97M(2)": -7.1}, "spread_across_methods_in_powers_of_ten": 2.3, "in_ωB97M-V": {"set_by": "the products' parting", "ΔH_kJ_per_mol": 343, "log10_of_the_prefactor_of_exp(−ΔH/RT)_per_s": 20.2}}}, "species": [{"species": "NbO(NEt2)3", "name": "tris(diethylamido)oxoniobium", "formula": "C12H30N3NbO", "spin": "singlet", "starts_relaxed": {"by the learned potential": 56, "by DFT, until clearly higher": 2}, "in_PBE0-D3(BJ)": {"bonds_to_the_centre": [{"ligand": "O", "count": 1, "distances_Å": {"Nb–O": 1.705}, "bond_order": 1.94, "relaxed_force_constant_N_per_m": 751, "ligand's_intrinsic_charge_e": -0.61}, {"ligand": "NEt2", "count": 2, "distances_Å": {"Nb–N": 2.001}, "bond_order": 0.93, "relaxed_force_constant_N_per_m": 302, "ligand's_intrinsic_charge_e": -0.3}, {"ligand": "NEt2", "count": 1, "distances_Å": {"Nb–N": 1.988}, "bond_order": 0.96, "relaxed_force_constant_N_per_m": 321, "ligand's_intrinsic_charge_e": -0.28}], "angles_degrees": {"N–Nb–N": [108, 109], "N–Nb–O": [108, 111, 112]}, "centre's_charge_e": {"intrinsic": 1.48, "Bader": 2.49}, "dipole_moment_D": 3.12, "highest_filled_level_eV": -5.77, "orbital_gap_eV": 5.48, "zero_point_energy_kJ_per_mol": 1101.4, "entropy_at_298_K_J_per_mol_K": 685, "strongest_harmonic_infrared_bands_[cm⁻¹,km/mol]": [[908, 130], [988, 167], [1224, 134], [2975, 228], [3123, 203]], "atoms_Å": "Nb 0.000 0.000 0.000; O -0.888 1.169 0.867; C -0.580 2.647 -2.019; C 0.829 2.110 -2.154; N 1.024 0.826 -1.507; C 2.217 0.140 -1.964; C 3.523 0.788 -1.532; H -0.675 3.589 -2.561; H -1.305 1.942 -2.435; H -0.842 2.824 -0.976; H 1.536 2.857 -1.768; H 1.068 1.989 -3.221; H 2.208 -0.889 -1.587; H 2.189 0.058 -3.061; H 3.573 0.843 -0.443; H 3.619 1.799 -1.931; H 4.375 0.207 -1.888; C -1.167 -1.739 -3.234; C -0.639 -2.175 -1.876; N -1.177 -1.425 -0.756; C -2.555 -1.763 -0.458; C -3.024 -1.261 0.891; H -0.933 -0.686 -3.404; H -2.249 -1.866 -3.302; H -0.711 -2.328 -4.032; H -0.841 -3.246 -1.723; H 0.453 -2.080 -1.886; H -3.229 -1.382 -1.237; H -2.648 -2.859 -0.487; H -4.051 -1.583 1.071; H -2.396 -1.659 1.692; H -2.989 -0.174 0.948; C 2.967 0.309 2.639; C 1.590 -0.332 2.579; N 1.265 -0.866 1.265; C 1.821 -2.180 1.005; C 1.011 -3.311 1.621; H 3.751 -0.391 2.342; H 3.013 1.172 1.971; H 3.191 0.649 3.652; H 1.524 -1.130 3.331; H 0.835 0.409 2.850; H 1.880 -2.345 -0.077; H 2.858 -2.223 1.361; H 0.000 -3.309 1.210; H 0.938 -3.203 2.704; H 1.472 -4.279 1.411"}}, {"species": "NbO(NEt2)2", "name": "bis(diethylamido)oxoniobium", "formula": "C8H20N2NbO", "spin": "doublet", "⟨S²⟩_in_ωB97M-V": 0.755, "starts_relaxed": {"by the learned potential": 52, "by DFT, until clearly higher": 2}, "in_PBE0-D3(BJ)": {"bonds_to_the_centre": [{"ligand": "O", "count": 1, "distances_Å": {"Nb–O": 1.7}, "bond_order": 1.99, "relaxed_force_constant_N_per_m": 774, "ligand's_intrinsic_charge_e": -0.61}, {"ligand": "NEt2", "count": 2, "distances_Å": {"Nb–N": 1.994}, "bond_order": 1.0, "relaxed_force_constant_N_per_m": 306, "ligand's_intrinsic_charge_e": -0.28}], "angles_degrees": {"N–Nb–N": [125], "N–Nb–O": [117]}, "centre's_charge_e": {"intrinsic": 1.16, "Bader": 2.0}, "centre's_intrinsic_spin_population": 1.1, "dipole_moment_D": 3.96, "highest_filled_level_eV": -5.04, "orbital_gap_eV": 3.57, "zero_point_energy_kJ_per_mol": 736.5, "entropy_at_298_K_J_per_mol_K": 551, "strongest_harmonic_infrared_bands_[cm⁻¹,km/mol]": [[991, 218], [1172, 103], [1224, 107], [2985, 137], [3125, 112]], "atoms_Å": "Nb 0.000 0.000 0.000; O 0.516 -0.845 1.382; C 0.615 2.155 2.490; C 0.335 2.874 1.189; N 0.047 1.992 0.073; C -0.198 2.732 -1.156; C -1.570 3.383 -1.238; H 0.826 2.884 3.274; H -0.239 1.554 2.806; H 1.471 1.485 2.403; H -0.506 3.562 1.338; H 1.199 3.501 0.926; H -0.070 2.060 -2.013; H 0.583 3.495 -1.274; H -1.722 4.104 -0.435; H -1.688 3.912 -2.186; H -2.358 2.631 -1.164; C -0.349 -0.237 -3.906; C -1.233 -0.388 -2.677; N -0.604 -1.082 -1.562; C -0.555 -2.517 -1.772; C 0.074 -3.289 -0.634; H -0.880 0.298 -4.696; H 0.558 0.320 -3.662; H -0.048 -1.206 -4.305; H -1.557 0.605 -2.346; H -2.159 -0.914 -2.946; H -1.579 -2.881 -1.938; H -0.002 -2.732 -2.696; H -0.465 -3.137 0.301; H 0.069 -4.355 -0.866; H 1.109 -2.983 -0.468"}}, {"species": "NEt2", "name": "diethylaminyl radical", "formula": "C4H10N", "smiles": "CC[N]CC", "spin": "doublet", "⟨S²⟩_in_ωB97M-V": 0.754}], "run_times": ["search over shapes, conformers and spins, with the learned potential OrbMol-v2, 3 runs (15 to 47 atoms): 29 to 533 s each on 4 vCPUs (AMD EPYC, Intel Xeon).", "PBE0-D3(BJ) relaxations and vibrations, in the DFT code, 2 runs (32 to 47 atoms): 1,199 to 1,551 s each on 16 vCPUs (AMD EPYC).", "single points in four functionals, with PBE0's charges and bond orders, in the DFT code, 2 runs (32 to 47 atoms): 371 to 698 s each on 16 vCPUs (AMD EPYC).", "PBE0-D3(BJ) relaxations and vibrations, in the DFT code (15 atoms): 48 s on 4 vCPUs (AMD EPYC).", "single points in four functionals, with PBE0's charges and bond orders, in the DFT code (15 atoms): 64 s on 4 vCPUs (AMD EPYC).", "PBE0 single points without and with spin–orbit coupling, in the DFT code, 2 runs (32 to 47 atoms): 68 to 261 s each on 16 vCPUs (AMD EPYC).", "PBE0 single points without and with spin–orbit coupling, in the DFT code (15 atoms): 57 s on 4 vCPUs (AMD EPYC).", "PBE0-D3(BJ) single points of the two unrelaxed fragments, in the DFT code (32 atoms): 32 s on 16 vCPUs (AMD EPYC)."]}